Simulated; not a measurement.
{"formula": "KCrP2Se5S2", "space_group": "C2", "property": "refractive index and optical absorption", "method": {"name": "r²SCAN+rVV10 by independent particles, moved to HSE06's gap, without excitons, local fields, phonons or spin–orbit coupling", "program": "dft", "known_error": "We have no test on magnets, and in our tests on 54 other crystals with direct gaps over 1.2 eV, it missed the refractive index measured below the gap by 3% on average."}, "notes": ["In a magnet one shift for all transitions is crude, and those within an ion's own shell, which colour many such crystals, are missing.", "HSE06 can open a false gap in a magnetic chalcogenide, pnictide or intermetallic compound of V, Cr, Fe, Co or Ni that is really a metal, or make a real gap far too wide: in one of our tests three times the measured one.", "The onsets share the error of HSE06's gap. In our tests on 44 magnetic insulators of 3d metals, HSE06 missed the measured gap, mostly an edge of absorption, by 0.7 eV on average, and was usually too wide.", "The remaining notes are on the crystal's structure and ground state.", "Without a U, the gap in r²SCAN+rVV10 of a compound with moments on an open d shell can be several times too narrow.", "r²SCAN+rVV10 can choose the wrong magnetic order, or give one to a crystal that really has none."], "values": {"refractive_index_at_long_wavelengths": 2.47, "electronic_permittivity": 6.08, "refractive_index_at_589_nm": 2.7, "refractive_index_at_589_nm_by_polarisation": {"at 3° from c": 2.51, "along b": 2.74, "nearly perpendicular to the bc plane": 2.84}, "birefringence_at_long_wavelengths": 0.213, "birefringence_at_589_nm": 0.327, "abbe_number": null, "onset_of_direct_absorption_at_1_per_μm_eV": 2.61, "onset_above_band_gap_eV": 0.09, "onset_of_direct_absorption_at_10_per_μm_eV": 2.93, "direct_absorption_at_589_nm_per_μm": 0, "efficiency_of_an_ideal_solar_cell_0.5_μm_thick_by_direct_absorption_percent": 9.9}, "structure": {"cell": {"a": 8.901, "b": 10.067, "c": 6.464, "beta": 94.41}, "sites": [["K", "2a", 0, 0, 0], ["Cr", "2b", 0, 0.3636, 0.5], ["P", "4c", 0.2035, 0.7138, 0.5795], ["Se", "2b", 0, 0.85, 0.5], ["Se", "4c", 0.1427, 0.5323, 0.7347], ["Se", "4c", 0.166, 0.3426, 0.2011], ["S", "4c", 0.1694, 0.1983, 0.6656]], "relaxed_in": "r²SCAN+rVV10", "starting_structure": "a calculated one from the Open Quantum Materials Database"}, "ground_state": {"method": "r²SCAN+rVV10", "program": "dft", "energy_above_hull_meV_per_atom": 8, "magnetic_order": "antiferromagnetic"}, "notes_on_the_results": {"notes": ["Every transition is moved up by 0.73 eV, which makes the least direct gap 2.60 eV, as in HSE06. The band gap in HSE06 is 2.53 eV, and without phonons nothing is absorbed between the two.", "The transition across r²SCAN+rVV10's least direct gap is weak: its Kane energy 2|p|²/m is 0.30 eV, as a mean over polarisations. The first transition at that point whose mean Kane energy is 1 eV or more lies 0.33 eV higher.", "Some polarisation reaches 1 per μm at 2.60 eV, and at 2.77 eV all of them do, a spread of 0.16 eV. The first polarisation lies along b and the last at 25° from c, 90° apart.", "Up to 10 eV, the mean ε₂, smoothed by 0.1 eV, has peaks of 7.0 at 4.7 eV and 5.9 at 8.6 eV.", "The mean index rises by 0.3125 from 656 to 486 nm, for an Abbe number of 5.5, which doesn't count, since the crystal absorbs at or near those wavelengths.", "Sunlight (AM1.5G) offers 5.9 mA/cm² above the band gap of 2.53 eV, of which a film 500 nm thick on a mirror, with no reflection at its front, absorbs 4.9 by direct transitions. With only the radiative loss of a perfect absorber with that gap, a film's efficiency would be 9.9%."]}, "run_times": {"this_property": ["HSE06 single point with band energies (22 atoms, 12 k-points, bands at 9 k-points, spin-polarised): 89 s on 16 vCPUs (Intel Xeon).", "r²SCAN+rVV10 single point with independent-particle optics (22 atoms, 72 k-points, 239 bands, k·p interpolation between the k-points, spin-polarised): 4.3 min on 16 vCPUs (Intel Xeon).", "r²SCAN+rVV10 single point with independent-particle optics (22 atoms, 72 k-points, 1 k-point for the optics, 49 empty bands, spin-polarised): 3.5 min on 16 vCPUs (Intel Xeon).", "Together these used 2.5 vCPU-hours."]}}